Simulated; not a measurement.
{"formula": "YNi2RhGa4", "space_group": "R-3m", "property": "plasma frequency and Fermi velocity", "method": {"name": "r²SCAN", "program": "The DFT code and BoltzTraP2 26.3.1", "known_error": "In our tests on 28 metals, its plasma frequencies missed the measured ones by 13% in the median and were mostly too high, most of all in the magnets Fe and FeSn, at 1.7 and 2.6 times the measured."}, "notes": ["BoltzTraP2 interpolated the bands from 198 irreducible k-points. The sums over the Fermi surface are at 300 K, without spin–orbit coupling. The plasma frequency is Drude's, unscreened. All electrons are taken to have one mean free path λ, which isn't calculated. Correlations that make electrons heavier are left out."], "values": {"plasma_frequency_eV": 4.21, "rms_fermi_velocity_1e5_m_per_s": 5.1, "resistivity_times_mean_free_path_1e-16_ohm_m2": 15.1, "lowest_plasma_frequency_eV": 2.73, "highest_plasma_frequency_eV": 4.78, "resistivity_times_mean_free_path_along_best_axis_1e-16_ohm_m2": 12.2, "resistivity_times_mean_free_path_along_worst_axis_1e-16_ohm_m2": 28.9}, "structure": {"cell": {"a": 4.063, "c": 26.274}, "sites": [["Y", "3a", 0, 0, 0], ["Ni", "6c", 0, 0, 0.2306], ["Rh", "3b", 0, 0, 0.5], ["Ga", "6c", 0, 0, 0.1291], ["Ga", "6c", 0, 0, 0.4023]], "relaxed_in": "r²SCAN", "starting_structure": "a calculated one from the Alexandria database"}, "ground_state": {"method": "r²SCAN", "program": "dft", "energy_above_hull_meV_per_atom": 91, "magnetic_order": "none"}, "notes_on_the_results": {"notes": ["The plasma frequency is 4.78 eV in the ab plane and 2.73 along c, with a root mean square of 4.21. On their own k-mesh, these sums have 0.41 states per eV and atom at the Fermi level.", "The resistivity times λ is 12.2 × 10⁻¹⁶ Ω m² in the ab plane and 28.9 along c, with a harmonic mean of 15.1."]}, "run_times": {"this_property": ["r²SCAN single point with band energies (8 atoms, 432 k-points, bands at 80 k-points): 35 s on 4 vCPUs (Intel Xeon).", "r²SCAN single point with band energies, 2 runs (8 atoms, 432 k-points): 8 s (bands at 320 k-points) and 11 s (bands at 198 k-points) on 16 vCPUs (AMD EPYC).", "BoltzTraP2, band interpolation and Boltzmann transport, 2 runs (8 atoms, 6 bands): 5 s (80 irreducible k-points) and 6 s (198 irreducible k-points) on 4 vCPUs (AMD EPYC).", "Together these used 8.1 vCPU-minutes."]}}